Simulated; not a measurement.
{"property": "core-level binding energies and their shifts (XPS)", "surface": "bare Co(0001)", "species": "ZnMe2 (dimethylzinc), after a reaction on the surface. It is split into CH3Zn (bonded to the surface's Co) and CH3 (bonded to the surface's Co). Within the adsorbate 1 Zn–C bond opened.", "structure_from": "r²SCAN+rVV10 in our DFT code relaxed it, after a search with a learned potential. That search was for the whole adsorbate and met this product on the way, so other products may lie lower, and the barrier to it wasn't calculated. In that functional it lies at -2.14 eV from the clean slab and the free adsorbate.", "series": ["Core levels of the products of the adsorption of ZnMe2 on the close-packed faces of bare metals, changing the metal", "Core levels of the products of the adsorption of ZnMe2 on the metals, nitrides and oxides that meet in selective deposition, changing the surface"], "slab": "The slab was cut from the bulk crystal, with 4 atomic layers. The lowest 2 are held at the bulk's places. Here its cell has 64 Co, Zn, 2 C and 6 H in all, on 0.84 nm², which makes 1.19 of the added species per nm².", "definition": "A binding energy is the energy that takes one electron out of that atom's core shell, with the other electrons relaxed and the nuclei held, as in the main line of an X-ray photoelectron spectrum (XPS). It counts from the Fermi level. For a shift from a gas, the clean face's work function is added. A shift is this line less the other, so that a positive one is a higher binding energy. Its initial-state part is the change in the depth of the shell's Kohn–Sham level without a hole, and its final-state part is the rest, which is negative where the hole is better screened. Satellites, multiplets and vibrations are left out.", "method": "Plane-wave PAW DFT in VASP 6.6.1, in r²SCAN, RPBE and PBEsol, all on that one structure, with a cutoff of 450 eV, real-space projectors, Gaussian smearing of 0.15 eV, a shifted 3×3 mesh, and the Coulomb kernel cut off across the vacuum. The PAW files are Co, Zn, C and H. Each energy is the difference of two self-consistent total energies, with and without the hole (ΔSCF). The hole is spherical and has no spin, and the rest of the core is frozen. The runs are spin-polarised, with a free moment. The electron goes to the Fermi level. Our own classical correction, for a charge and its mirror image with the calculated dipole, takes out the repulsion of the hole's periodic images. Charges are Bader's, from critic2, and count the hole's own. They're only a rough guide to a shift, since a hole makes its atom's basin swell, and the border between two atoms of one element moves easily. So a species' gain of Bader electrons overstates what the hole draws from the slab, most of all where its atom is bonded to the surface. A bond here is a distance within about 0.4 Å of the sum of two covalent radii.", "scale": "The calculation gives only differences, so each functional is made to match one measured line of each element, which no shift depends on: Zn 2p3/2 at 1021.8 eV from the Fermi level in zinc (as given by the X-Ray Data Booklet); C 1s at 290.84 eV in CH4 gas (as given by Wang and Chong, 2025); Co 2p3/2 at 778.06 eV from the Fermi level in CoTe₂ (as given by Shelke et al., 2025).", "known_errors": "Our lab check was on faces of metals, clean and with atoms or small molecules. r²SCAN missed 19 measured shifts of the substrate's own top atoms by 0.07 eV on average, or 20% of their mean size (RPBE by 0.06 eV and PBEsol by 0.06 eV), and by 0.1 at most, and had the right sign in 15 of the 15 of 0.2 eV or more. It missed 34 binding energies by 0.20 eV on average, or 0.05% (RPBE by 0.26 eV and PBEsol by 0.27 eV), and by 0.7 at most. In a change of those from one species or surface to another it missed by 0.29 eV, or 23% of the changes' mean size. That met our own marks. It had no case like this one, with such a species on this sort of substrate, so these values' errors may be larger. The scale of Zn and Co is set in a metallic crystal, and carries over to other materials less well. On such scales r²SCAN's binding energies of gases were off from measurements by -0.1 to +0.1 eV for Sn, -1.2 to -0.3 eV for Ti, -1.1 to -0.3 eV for Cr, +0.3 to +0.4 eV for Fe and +0.2 to +0.9 eV for Co (at most 0.3%), and no other element was tested. A distance between such a line and another element's has that error too, and shifts between like compounds should be surer. On the molecules by which we chose the PAW files, r²SCAN's shifts differed on average from those of all-electron PySCF, whose whole core relaxes, by 0.14 eV for Zn (6%; 3 molecules; 0.29 eV in the final-state part alone), 0.05 eV for C (1%; 10 molecules; 0.03 eV in the final-state part alone) and 0.04 eV for Co (5%; 2 molecules; 0.17 eV in the final-state part alone). In tests on Al, Cu or Ru, a line moved by 0.02 eV on average and 0.07 at most with the holes twice as far apart, at the same coverage (6 holes, in PBEsol); by 0.01 eV on average and 0.02 at most with a finer k-mesh (6 holes, in PBEsol); by 0.04 eV on average and 0.14 at most with a cutoff of 600 eV and exact projectors (6 holes, in r²SCAN). At the top of a tall species the holes' distance moved one by 0.11 eV. No thicker slab of a metal was tested. No shift of a surface species from a free molecule was checked against measurements, and such a one also has the error of the face's vacuum level. The lines are for this coverage, and include the field of the species in the other cells. In three PBEsol tests outside metals, a quarter of the coverage moved a line by 0.14 to 0.37 eV, or 14 to 27% of the species' change to the vacuum level. A line also depends on its structure: bonds 0.02 Å shorter moved one molecule's Hf 4f by 0.22 eV.", "substrate": {"about": "Its own lines are of a hole in a supercell of 36 atoms of the bulk crystal, at the slab's calculated lattice. The scales' crystals have lattices of their own, so even a pure metal's line can differ a little from the one that sets its scale.", "binding_energy_eV": {"Co 2p3/2": {"r²SCAN": 778.42, "RPBE": 778.29, "PBEsol": 778.35}}, "clean_face's_work_function_eV": {"r²SCAN": 5.01, "RPBE": 4.78, "PBEsol": 5.1}, "work_function_with_the_species_in_r²SCAN_eV": 4.67}, "lines": [{"line": "Zn 2p3/2", "atom": "Zn1", "which_is": "Zn in CH3Zn, bonded to C, and to 3 Co of the surface", "atoms_like_it_with_itself": 1, "bond_lengths_ang": {"C": [1.94], "surface Co": [2.52, 2.52, 2.53]}, "height_over_the_clean_face's_outermost_heavy_atom_ang": 2.1, "binding_energy_eV": {"r²SCAN": 1021.18, "RPBE": 1021.12, "PBEsol": 1021.09}, "shifts": [{"from": "free ZnMe2's Zn bonded to 2 C", "eV": {"r²SCAN": -2.49, "RPBE": -2.66, "PBEsol": -2.47}, "initial-state_part_in_r²SCAN_eV": 0.71, "final-state_part_in_r²SCAN_eV": -3.2}], "in_r²SCAN": {"bader_charge_without_and_with_the_hole_e": [0.48, 0.73], "species'_gain_of_bader_electrons_with_the_hole": 0.8, "correction_for_the_hole's_images_already_included_eV": -0.01}}, {"line": "C 1s", "atom": "C2", "which_is": "C in CH3, bonded to 3 H, and to 3 Co of the surface", "atoms_like_it_with_itself": 1, "bond_lengths_ang": {"H": [1.11, 1.11, 1.11], "surface Co": [2.15, 2.15, 2.17]}, "height_over_the_clean_face's_outermost_heavy_atom_ang": 1.7, "binding_energy_eV": {"r²SCAN": 283.74, "RPBE": 283.86, "PBEsol": 283.91}, "shifts": [{"from": "free ZnMe2's C bonded to 3 H and Zn", "eV": {"r²SCAN": -0.81, "RPBE": -0.9, "PBEsol": -0.68}, "initial-state_part_in_r²SCAN_eV": 2.3, "final-state_part_in_r²SCAN_eV": -3.11}], "in_r²SCAN": {"bader_charge_without_and_with_the_hole_e": [-0.47, -1.24], "species'_gain_of_bader_electrons_with_the_hole": 0.65, "correction_for_the_hole's_images_already_included_eV": -0.01}}, {"line": "C 1s", "atom": "C3", "which_is": "C in CH3Zn, bonded to 3 H and Zn", "atoms_like_it_with_itself": 1, "bond_lengths_ang": {"H": [1.09, 1.09, 1.09], "Zn": [1.94]}, "height_over_the_clean_face's_outermost_heavy_atom_ang": 4.0, "doubt": "With a hole in every cell the work function is under 2 eV, so the species probably draws too many electrons. In one such test, putting the holes twice as far apart cut those by 30%, and the line by 0.11 eV. The hole draws much of an electron from the slab, although it lies over 4 Å above the surface. That state may be weak in a spectrum, whose main line would then lie higher.", "binding_energy_eV": {"r²SCAN": 283.08, "RPBE": 283.17, "PBEsol": 283.14}, "shifts": [{"from": "free ZnMe2's C bonded to 3 H and Zn", "eV": {"r²SCAN": -1.47, "RPBE": -1.6, "PBEsol": -1.45}, "initial-state_part_in_r²SCAN_eV": 0.64, "final-state_part_in_r²SCAN_eV": -2.11}], "in_r²SCAN": {"bader_charge_without_and_with_the_hole_e": [-0.32, -1.16], "species'_gain_of_bader_electrons_with_the_hole": 0.69, "correction_for_the_hole's_images_already_included_eV": -0.25}}, {"line": "Co 2p3/2", "atom": "Co4", "which_is": "surface Co bonded to 9 Co, and to C of the species", "atoms_like_it_with_itself": 3, "bond_lengths_ang": {"Co": "2.43 to 2.49", "species C": [2.15]}, "height_over_the_clean_face's_outermost_heavy_atom_ang": 0.1, "doubt": "The atom has a moment, so its measured line is split by the hole's spin, and this is only about the mean of those parts.", "binding_energy_eV": {"r²SCAN": 778.35, "RPBE": 778.17, "PBEsol": 778.21}, "shifts": [{"from": "the substrate's own line", "eV": {"r²SCAN": -0.06, "RPBE": -0.12, "PBEsol": -0.14}, "initial-state_part_in_r²SCAN_eV": -0.11, "final-state_part_in_r²SCAN_eV": 0.05}], "in_r²SCAN": {"bader_charge_without_and_with_the_hole_e": [0.12, -0.01], "moment_without_and_with_the_hole_muB": [1.81, 0.48], "correction_for_the_hole's_images_already_included_eV": 0.0}}, {"line": "Co 2p3/2", "atom": "Co5", "which_is": "surface Co bonded to 9 Co, and to Zn of the species", "atoms_like_it_with_itself": 3, "bond_lengths_ang": {"Co": "2.39 to 2.46", "species Zn": [2.53]}, "height_over_the_clean_face's_outermost_heavy_atom_ang": 0.0, "doubt": "The atom has a moment, so its measured line is split by the hole's spin, and this is only about the mean of those parts.", "binding_energy_eV": {"r²SCAN": 778.38, "RPBE": 778.18, "PBEsol": 778.22}, "shifts": [{"from": "the substrate's own line", "eV": {"r²SCAN": -0.04, "RPBE": -0.12, "PBEsol": -0.13}, "initial-state_part_in_r²SCAN_eV": -0.08, "final-state_part_in_r²SCAN_eV": 0.04}], "in_r²SCAN": {"bader_charge_without_and_with_the_hole_e": [-0.09, -0.17], "moment_without_and_with_the_hole_muB": [1.79, 0.47], "correction_for_the_hole's_images_already_included_eV": 0.0}}], "agreement_of_the_functionals": {"shifts_whose_sign_they_agree_on": 3, "shifts_whose_sign_they_disagree_on": 0, "other_shifts_within_0.1_eV_of_zero_in_one_or_more": 2, "their_mean_span": "0.15 eV, or 15% of the shifts' mean size"}, "clean_face's_top_atoms'_binding_energies_in_r²SCAN_eV": ["Co bonded to 9 Co, 0.0 Å deep: 778.28", "Co bonded to 12 Co, 1.9 Å deep: 778.47"], "structure": {"about": "In Å, with z along the outward normal. The atoms with lines are numbered, and the rest of the species and the slab's nearest atoms follow.", "cell_ang": [[9.853, 0.0, 0.0], [-4.927, 8.533, 0.0], [0.0, 0.0, 21.0]], "atoms": ["Zn1 0.00 0.00 0.00", "C2 3.72 2.13 -0.41", "C3 0.12 0.07 1.93", "Co4 4.94 1.40 -2.02", "Co5 1.23 -0.72 -2.08", "H -0.75 -0.43 2.38", "H 0.14 1.11 2.27", "H 1.02 -0.44 2.27", "H 4.61 1.63 0.02", "H 3.72 3.16 0.01", "H 2.84 1.63 0.05", "Co 3.70 3.56 -2.02", "Co 2.45 1.40 -2.01", "Co 2.46 0.00 -4.00", "Co 1.23 -2.14 -4.01", "Co 0.00 -0.01 -4.02", "Co 4.93 0.00 -4.00", "Co 6.15 2.12 -4.00", "Co 3.69 2.12 -3.98", "Co 0.00 -2.85 -2.08", "Co 2.46 -2.85 -2.09", "Co 6.17 -0.72 -2.09", "Co 7.40 1.40 -2.08", "Co -1.23 -0.72 -2.08", "Co 0.00 1.41 -2.09", "Co 3.69 -0.75 -2.10", "Co 6.19 3.56 -2.10", "Co 1.21 3.55 -2.10", "Co 1.24 2.12 -4.00", "Co 3.69 -2.14 -4.02", "Co -1.23 -2.14 -4.01", "Co 7.39 -0.01 -4.01", "Co 4.92 4.26 -4.00", "Co -2.45 -2.85 -2.10"]}, "run_times": ["the ground state of a slab in VASP, in PBEsol and then RPBE and then r²SCAN (73 atoms): 5,965 s on 16 vCPUs (Intel Xeon).", "a core hole of a slab in VASP, in PBEsol and then RPBE and then r²SCAN, 5 runs (73 atoms): 4,420 to 7,479 s each on 16 vCPUs (AMD EPYC, Intel Xeon)."]}